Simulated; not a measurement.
{"formula": "CeN", "space_group": "Fm-3m", "property": "relaxed structure and ground state", "method": {"name": "optB86b-vdW", "program": "VASP 6.6.1", "in_general": "The crystal is relaxed with density functional theory in VASP, a plane-wave PAW code, using optB86b-vdW, a nonlocal van der Waals functional, with spin. DFT starts from a learned potential's guess (PET-MAD or PET-OMat) where that lies near the starting structure, and from the starting structure too where the guess goes far. A few collinear magnetic orders are tried wherever a moment survives, and the relaxation keeps the starting symmetry unless such an order lowers it. All this is at 0 K, for perfectly ordered crystals, without zero-point energy, spin–orbit coupling or a Hubbard U. VASP gives the energies, forces and stresses, and our own optimiser moves the atoms and the cell, with the stress corrected for the finite cutoff.", "caveats": ["A partly filled f shell can have several states, which VASP didn't search, so this one may not be the lowest. We haven't tested this functional against measurements on such crystals."]}, "notes": ["Ce's 4f electrons are in the valence. Functionals often place such levels poorly, and we haven't tested optB86b-vdW on them.", "A partly filled f shell can have several states, which VASP didn't search, so this one may not be the lowest. We haven't tested this functional against measurements on such crystals."], "structure": {"cell": {"a": 5.03}, "sites": [["Ce", "4a", 0, 0, 0], ["N", "4b", 0.5, 0.5, 0.5]], "relaxed_in": "optB86b-vdW", "starting_structure": "a measured one from the Crystallography Open Database", "before_relaxation": {"space_group": "Fm-3m", "cell": {"a": 5.011}, "sites": [["Ce", "4a", 0, 0, 0], ["N", "4b", 0.5, 0.5, 0.5]]}}, "values": {"volume_Å3_per_atom": 15.91, "density_g_per_cm3": 8.04, "formation_energy_eV_per_atom": -1.638, "band_gap_eV": 0.0, "magnetic_order": "ferromagnetic", "net_spin_moment_μB_per_formula_unit": 0.33, "largest_atomic_spin_moment_μB": 0.27}, "measured": ["Measured at an unlisted temperature: a = 5.011 Å (Wyckoff, Crystal Structures, volume 1, 1963; COD 9008612). The relaxed volume is 1.1% larger."], "notes_on_the_results": {"notes": ["Relaxed CeN: space group Fm-3m, 2 atoms in the primitive cell, 15.91 Å³ per atom, 8.04 g/cm³", "Neighbours: Ce has 6 N at 2.52 Å and 12 Ce at 3.56 Å [CeN₆ octahedron]. N has 6 Ce at 2.52 Å.", "Formation energy: −1.638 eV per atom, from fcc Ce (space group Fm-3m) and N₂ molecules.", "Magnetism: undecided, since the lowest states are too close to rank with confidence. One has no moments, and the results here are for another, which is ferromagnetic, with a net moment of 0.33 μB per formula unit (μ₀M = 0.122 T). The pairs that N bridges at over 140° are Ce–N–Ce at 5.03 Å (180°). The moments within atomic spheres, whose radii are about 0.4 of each atom's shortest bond and so grow with it, are Ce 0.27 μB. DFT often gives a metal weak moments that the real one lacks, so these may not be real.", "This is the lowest state found from eight collinear starts. On the structure relaxed from parallel spins, rougher runs with fewer k-points give the states these energies in meV per Ce: parallel, 0; no moments, +2.1. With each relaxed and with the full k-points, the best other state lies 1.7 meV per Ce higher.", "Band gap (optB86b-vdW): none, so it is a metal. The density of states at the Fermi level, averaged over about 0.1 eV, is 1.23 per eV per atom. Its spin polarisation is 13%, in favour of the majority spin."]}, "run_times": {"this_calculation": ["VASP, optB86b-vdW single point, 21 runs (light settings): from 15 s (2 atoms, 7×7×7 k-mesh, spin-polarised) to 1.9 min (4 atoms, 864 k-points, spin-polarised) on 16 vCPUs, summing to 14 min.", "The learned potential PET-OMat, finite-difference Hessian to precondition DFT's relaxation, 3 runs (2 atoms): 7 to 10 s each on 4 vCPUs (Intel Xeon), summing to 25 s.", "VASP, optB86b-vdW relaxation, 3 runs (2 atoms, 3 steps): from 46 s (15×15×15 k-mesh) to 93 s (15×15×15 k-mesh, spin-polarised) on 16 vCPUs (AMD EPYC), summing to 3.3 min.", "VASP, optB86b-vdW single point with band energies (2 atoms, 15×15×15 k-mesh, bands at 132 k-points, spin-polarised): 36 s on 16 vCPUs (AMD EPYC).", "Together these used 4.8 vCPU-hours."]}}